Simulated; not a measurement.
{"formula": "SrPdZn4", "space_group": "Pmma", "property": "optical response and colour of a metal", "method": {"name": "r²SCAN", "program": "dft", "known_error": "In our tests on 21 metals, its reflectance near 633 nm missed the measured one by 4 percentage points in the median, but by 19 to 28 in copper, TiN and AuAl₂, and in an earlier test by 38 in VN."}, "notes": ["The spectrum is that of independent particles, without local fields or spin–orbit coupling. The free electrons' damping isn't calculated, but taken as 0.1 eV. The transitions between bands are smeared by 0.1 eV, and their lifetimes, which would smooth peaks and dips, are left out.", "A reflectance is a flat surface's at normal incidence, and the colour is that of its mirror reflection in daylight. They and ε are means over polarisations. The film is free-standing and has that mean ε, and the sunlight is AM1.5G. The sphere is far smaller than the wavelength, and a value for a range is a mean over photon energy.", "The lowest plasmon is taken as the first energy at which ε₁ rises through zero with an ε₂ under 2, or under 5 if that zero is sharp. The strongest peak of energy loss can lie far higher. Over 8 eV ε₁ often grazes zero, so the plasmon can be many eV wide, and another zero could have counted. Its energy hasn't been tested against measurement."], "structure": {"cell": {"a": 7.783, "b": 4.085, "c": 7.431}, "sites": [["Sr", "2e", 0.25, 0, 0.4009], ["Pd", "2e", 0.25, 0, 0.801], ["Zn", "2a", 0, 0, 0], ["Zn", "2f", 0.25, 0.5, 0.0564], ["Zn", "4j", 0.0505, 0.5, 0.7544]], "relaxed_in": "r²SCAN", "starting_structure": "a calculated one from the Alexandria database"}, "values": {"unscreened_plasma_energy_of_free_electrons_eV": 4.97, "least_unscreened_plasma_energy_over_polarisations_eV": 3.44, "polarisation_of_plasmon_and_onset": "along b", "lowest_plasmon_eV": 10.88, "interband_onset_eV": null, "reflectance_percent": {"450 nm": 58, "550 nm": 66, "633 nm": 73, "650 nm": 74}, "permittivity_at_633_nm": {"ε1": -12, "ε2": 10}, "interband_ε2": {"0.5 eV": 90, "0.75 eV": 56, "1 eV": 43, "1.25 eV": 29, "1.5 eV": 17, "2 eV": 9.7, "3 eV": 7.5, "5 eV": 4.2}, "plasmonic_quality_−ε1/ε2_at_633_nm": 1.1, "colour_CIELAB": {"L*": 85, "a*": 3, "b*": 8, "C*": 8}, "sunlight_absorbed_by_an_opaque_piece_percent": 28, "daylight_through_a_10_nm_film_percent": 37, "width_of_hyperbolic_range_eV": 0.0, "absorption_of_a_small_sphere_in_water_um2_per_um3": {"400 to 700 nm": 25, "700 to 1350 nm": 3.3}, "mean_interband_ε2_from_800_to_2500_nm": 44}, "ground_state": {"method": "r²SCAN", "program": "dft", "energy_above_hull_meV_per_atom": 90, "magnetic_order": "none"}, "notes_on_the_results": {"notes": ["The free electrons' plasma energy is 4.97 eV (5.4 along a, 5.8 along b and 3.4 along c). The plasmon is given for light polarised along b, where the crystal conducts best. With the transitions between bands, the lowest plasmon lies at 10.88 eV, where that polarisation's ε₁ rises through zero and ε₂, with the free electrons' part, is 0.92.", "For light polarised along b, the ε₂ of the transitions between bands is already over 1 at 0.3 eV, the lowest energy that is looked at, so no onset is given. A clear window, in which it stays under 1 just above the plasmon, is looked for only where the plasmon lies under 5 eV.", "At 633 nm, by axis, ε is −12 + 6.8i along a, −17 + 7.7i along b and −5.2 + 16i along c. Depending on the polarisation, it reflects 78% along a, 83% along b and 57% along c, a contrast of 26 points.", "The absorption of a small sphere of it in water has no strong, clear peak between 0.5 and 5 eV, but rises to 113 μm² per μm³ by 5 eV. The sphere's plasmon needs ε₁ near −3.5 and a small ε₂."]}, "run_times": {"this_property": ["r²SCAN single point with independent-particle optics (12 atoms, 270 k-points, 135-point k-mesh for the optics, 168 bands, k·p interpolation between the k-points): 2.4 min on 4 vCPUs (AMD EPYC)."]}}